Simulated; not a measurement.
{"formula": "EuReO4", "space_group": "Cmcm", "property": "relaxed structure and formation energy", "method": {"name": "r²SCAN", "program": "dft", "known_error": "On oxides and halides in our tests, it missed measured formation enthalpies by 0.07 eV per atom and volumes by 1% on average. Its competing phases and elements may have used any of our builds. Put on one zero, their energies agreed within 0.13 meV per atom in nine of ten, but about one magnetic run in fifty ended in another state."}, "notes": ["A learned potential took the relaxation's first steps, and DFT finished it. No distortion of lower symmetry was looked for, except any that an order of spins or orbitals brings, so the crystal may be unstable against one.", "The values with spin–orbit coupling rest on a further run, with no atom moved and the spins started along c. All the others leave it out.", "The hull is built from a list of measured and predicted phases of these elements, in the same method. Most of those were relaxed by a learned potential and then loosely by DFT, which in a few left the potential's cell as it was.", "In our tests the cohesive energies of 22 transition metals missed by 0.4 eV per atom on average, and a compound carries its elements' errors in proportion.", "The states at the Fermi level are averaged over about 0.1 eV.", "A label such as O1 counts that element's sites, in the structure's order.", "The formation energy is relative to distorted bcc Eu (antiferromagnetic in r²SCAN), hcp Re and O₂ molecules.", "Our list of phases has no other structure of this formula, so none was compared.", "r²SCAN puts Eu's filled 4f levels too high, which narrows the gap of a compound of divalent Eu or closes it, and its volume can be 5% too small. It also binds trivalent Eu too weakly, by about 0.6 eV for each Eu atom beyond its usual error, in our test against measurement.", "Without a U, r²SCAN can turn an insulating oxide or halide with moments into a metal.", "r²SCAN can choose the wrong magnetic order in a metal."], "caution": "Some of these results are doubtful; see the notes after them.", "structure": {"cell": {"a": 3.818, "b": 15.177, "c": 5.534}, "sites": [["Eu", "4c", 0, 0.3114, 0.25], ["Re", "4c", 0, 0.084, 0.25], ["O", "4a", 0, 0, 0], ["O", "4c", 0, 0.5863, 0.25], ["O", "8f", 0, 0.1783, 0.0117]], "relaxed_in": "r²SCAN", "before_relaxation": {"source": "a guess, made by putting other elements into another crystal's structure, and relaxing or resizing it with learned potentials", "space_group": "Cmcm", "cell": {"a": 3.807, "b": 15.377, "c": 5.553}, "sites": [["Eu", "4c", 0, 0.3092, 0.25], ["Re", "4c", 0, 0.0834, 0.25], ["O", "4a", 0, 0, 0], ["O", "4c", 0, 0.5861, 0.25], ["O", "8f", 0, 0.1784, 0.0108]]}}, "values": {"formation_energy_eV_per_atom": -2.432, "energy_above_hull_meV_per_atom": 0, "cohesive_energy_eV_per_atom": 5.95, "band_gap_eV": 0.0, "states_at_fermi_level_per_eV_per_atom": 0.82, "unenhanced_sommerfeld_coefficient_mJ_per_K2_per_mol_of_atoms": 1.94, "density_g_per_cm3": 8.33, "volume_Å3_per_atom": 13.36, "magnetic_order": "antiferromagnetic", "kind_of_order_is_decided_in_this_method": false, "net_moment_μB_per_formula_unit": 0.0, "formation_energy_with_spin_orbit_eV_per_atom": -2.431, "band_gap_with_spin_orbit_eV": 0.0, "states_at_fermi_level_with_spin_orbit_per_eV_per_atom": 0.83, "dimensions_of_bonding": 3, "is_polar": false, "nearest_neighbours_Å": {"Re–O": 1.88, "Eu–O": 2.4}, "neighbours": {"Eu": "8 O (4 at 2.40, 2 at 2.41 and 2 at 3.17 Å) [4 more O at 3.71 Å]", "Re": "6 O (2 at 1.88, 2 at 1.91 and 2 at 1.95 Å) [ReO₆ octahedron, angles 85 to 95°]", "O1": "2 Re at 1.88 Å (180° apart)", "O2": "2 Re at 1.91 Å (178° apart) and 2 Eu at 3.17 Å", "O3": "1 Re at 1.95 Å and 3 Eu (2 at 2.40 and 1 at 2.41 Å)"}, "shortest_distances_of_other_pairs_Å": {"Eu–Re": 3.45, "Re–Re": 3.76, "Eu–Eu": 3.82}, "lowest_mixture_of_other_formulas": [{"formula": "Eu4Re6O19", "space_group": "I23", "share_of_atoms": 0.509, "formation_energy_eV_per_atom": -2.286, "structure_is_by_analogy": true}, {"formula": "Eu2ReO6", "space_group": "P2_12_12_1", "share_of_atoms": 0.395, "formation_energy_eV_per_atom": -2.679, "structure_is_by_analogy": true}, {"formula": "EuRe2O8", "space_group": "P-3m1", "share_of_atoms": 0.097, "formation_energy_eV_per_atom": -2.157, "structure_is_from": "the Materials Project"}], "energy_above_that_mixture_meV_per_atom": -3}, "notes_on_the_results": {"notes": ["Through its 8 O, Eu shares edges with 6 Eu and 5 Re, and corners with 2 Eu. Through its 6 O, Re shares edges with 5 Eu, and corners with 4 Re (Re–O–Re 178 to 180°).", "The relaxed crystal is itself among the listed phases, one built by analogy with a form of CeTaO₄.", "Its Eu has a moment of about 6 μB, which marks it as trivalent, or nearly so. The real trivalent ion has no moment in its ground state, since its orbital moment, which is left out here, cancels its spin. r²SCAN also puts its one empty majority-spin 4f level at or just above the Fermi level, which closes any real gap or makes it far too narrow.", "The magnetic order is undecided, since the lowest states are too close to rank with confidence."]}, "run_times": {"relaxation_and_ground_state": ["The learned potential PET-OMat, first guess at the structure, which DFT may not use (12 atoms): 8 s on 4 vCPUs (Intel Xeon).", "r²SCAN single point, 7 runs (12 atoms, spin-polarised): from 11 s (160 k-points, light settings) to 41 s (144 k-points, light settings) on 4 vCPUs, summing to 2.7 min.", "r²SCAN single point, 9 runs (spin-polarised): from 7 s (24 atoms, 72 k-points, light settings) to 24 s (24 atoms, 280 k-points) on 16 vCPUs (AMD EPYC), summing to 2.2 min.", "r²SCAN relaxation, 3 runs (spin-polarised): from 13 s (12 atoms, 240 k-points, 6 steps) to 36 s (24 atoms, 280 k-points, 5 steps) on 16 vCPUs (AMD EPYC), summing to 72 s.", "r²SCAN single point with band energies (24 atoms, 280 k-points, bands at 160 k-points, spin-polarised): 46 s on 16 vCPUs (AMD EPYC).", "r²SCAN single point with density of states (24 atoms, 72 k-points, 576-point k-mesh for the density of states, spin-polarised): 25 s on 16 vCPUs (AMD EPYC).", "r²SCAN+SOC single point with density of states (24 atoms, 72 k-points, 576-point k-mesh for the density of states): 66 s on 16 vCPUs (AMD EPYC).", "Together these used 1.7 vCPU-hours."]}}